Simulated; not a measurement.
{"formula": "V3Sn", "space_group": "Pm-3n", "property": "relaxed structure and ground state", "method": {"name": "SCAN", "program": "VASP 6.6.1", "in_general": "The crystal is relaxed with density functional theory in VASP, a plane-wave PAW code, using SCAN, a meta-GGA functional, with spin. DFT starts from a learned potential's guess (PET-MAD or PET-OMat) where that lies near the starting structure, and from the starting structure too where the guess goes far. A few collinear magnetic orders are tried wherever a moment survives, and the relaxation keeps the starting symmetry unless such an order lowers it. All this is at 0 K, for perfectly ordered crystals, without zero-point energy, spin–orbit coupling, a Hubbard U or long-range dispersion forces. VASP gives the energies, forces and stresses, and our own optimiser moves the atoms and the cell, with the stress corrected for the finite cutoff."}, "caution": "Some of these results are doubtful; see the notes after them.", "values": {"volume_Å3_per_atom": 14.88, "density_g_per_cm3": 7.57, "formation_energy_eV_per_atom": -0.155, "band_gap_eV": 0.0, "magnetic_order": "ferromagnetic", "net_spin_moment_μB_per_formula_unit": 0.38, "largest_atomic_spin_moment_μB": 0.11}, "structure": {"cell": {"a": 4.92}, "sites": [["V", "6c", 0.25, 0, 0.5], ["Sn", "2a", 0, 0, 0]], "relaxed_in": "SCAN", "starting_structure": "a measured one from the Crystallography Open Database", "before_relaxation": {"space_group": "Pm-3n", "cell": {"a": 4.97}, "sites": [["V", "6c", 0.25, 0, 0.5], ["Sn", "2a", 0, 0, 0]]}}, "measured": ["Measured at an unlisted temperature: a = 4.970 Å (Kanematsu, Transactions of the Japan Institute of Metals, 1986; COD 1540204). The relaxed volume is 3.0% smaller."], "notes_on_the_results": {"notes": ["Relaxed V₃Sn: space group Pm-3n, 8 atoms in the primitive cell, 14.88 Å³ per atom, 7.57 g/cm³", "Neighbours: V has 10 V (2 at 2.46 and 8 at 3.01 Å) and 4 Sn at 2.75 Å. Sn has 12 V at 2.75 Å [icosahedron].", "Formation energy: −0.155 eV per atom, from bcc V (space group Im-3m, ferromagnetic in SCAN, unlike the real metal) and grey Sn (space group Fd-3m).", "Magnetism: ferromagnetic, with a net moment of 0.38 μB per formula unit (μ₀M = 0.075 T). The moments within atomic spheres, whose radii are about 0.4 of each atom's shortest bond and so grow with it, are V 0.11, Sn −0.03 μB. DFT often gives a metal weak moments that the real one lacks, so these may not be real.", "This is the lowest state found from three collinear starts (four more did not converge). On the structure relaxed from parallel spins, rougher runs with fewer k-points give the states these energies in meV per V: parallel, 0; no moments, +11.7. With the full k-points, and relaxed only where that promised a gain, the best other state lies 11.1 meV per V higher.", "Band gap (SCAN): none, so it is a metal. The density of states at the Fermi level, averaged over about 0.1 eV, is 1.39 per eV per atom. Its spin polarisation is 33%, in favour of the minority spin."]}, "run_times": {"this_calculation": ["VASP, SCAN single point, 6 runs (8 atoms): from 2.9 min (256 k-points, light settings) to 39 min (256 k-points, spin-polarised, light settings) on 4 vCPUs (AMD EPYC), summing to 85 min.", "The learned potential PET-OMat, finite-difference Hessian to precondition DFT's relaxation (8 atoms): 8 s on 4 vCPUs (AMD EPYC).", "VASP, SCAN relaxation (8 atoms, 256 k-points, spin-polarised, 3 steps): 11 min on 16 vCPUs (AMD EPYC).", "VASP, SCAN single point, with its SCF unconverged, 2 runs (8 atoms, 256 k-points, spin-polarised, light settings): 2.7 to 3.2 h each on 4 vCPUs (AMD EPYC).", "VASP, SCAN single point, with its SCF unconverged, 6 runs (16 atoms, 128 k-points, spin-polarised, light settings): 3.3 to 4.9 h each on 16 vCPUs (AMD EPYC), summing to 25 h.", "VASP, check of an input that wasn't run, unfinished: 2 s on 4 vCPUs (AMD EPYC).", "VASP, check of an input that wasn't run, unfinished, 3 runs: 2 s each on 16 vCPUs (AMD EPYC), summing to 6 s.", "VASP, SCAN single point with band energies (8 atoms, 500 k-points, bands at 72 k-points, spin-polarised): 11 min on 16 vCPUs (AMD EPYC).", "Together these used 434 vCPU-hours."]}}